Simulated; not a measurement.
{"material": "amorphous Hf₀.₈Sn₀.₂O₂ on 4H-SiC", "family": "amorphous insulators on GaN and silicon carbide", "design": {"channel": "4H-SiC", "host": "Hf", "guest": "Sn", "share": 0.2, "nitrogen": 0}, "what": "one periodic stack of amorphous Hf₀.₈Sn₀.₂O₂ and 4H-SiC(0001), with two interfaces", "formula": "Hf24Sn6C120H24O72Si120", "method": "Quenched from the melt with the learned potential PET-MAD, and partly relaxed in r²SCAN with the channel's inner planes held. The barriers use this stack's line-up, HSE06 edges for the channel, and dielectric-dependent PBE0 edges for the vibrating glass. The channel is two mirrored halves, whose backs are capped with hydrogen and face each other across a gap.", "check_against_measurements": {"summary": "Barriers for holes were compared with 18 photoemission values from three groups, mostly of simple oxides on GaN. A change of insulator within one group's values was 0.63 eV off, against 1.03 eV for predicting no change, but among the metal oxides alone it was hardly better than predicting no change. Barriers for electrons failed the same check (1.6 eV off, no better than no change), and oxynitrides, the interface's own dipole and the other properties are unchecked.", "properties": {"barrier for holes": {"bar": "missed, with an error in a change of 0.63 eV, where 0.5 was allowed and predicting no change gives 1.03", "least_change_taken_as_resolved": "0.65 eV"}}, "failed": {"barrier for electrons": "an error in a change of 1.63 eV, against a bar of 0.50 and 1.60 for predicting no change"}}, "known_limit": "Against 12 measured cases on GaN and SiC, ten of this method's conduction edges were within about 0.8 eV, as often high as low. MgO's was about 3 eV too low, and that of an oxide of Al and Ti 1.5 eV too high. So a change in the barrier for electrons between insulators was no better than predicting none.", "caveats": ["By our own rule, a cell is partly crystallised if its cations' strongest Bragg peak is over half a perfect crystal's. Glassy ones have 0.15 to 0.4 of it, and some lie between.", "The hybrid's gaps of these glasses can miss those of real films by about 2 eV either way. Silica's is 9.9 eV against a measured 8.9 (Afanas'ev and Stesmans, 2000), and MgO's barriers on GaN are 2.3 eV for holes and 0.1 for electrons, against a measured 1.2 and 2.8 (Supardan and colleagues, 2019)."], "against_photoemission": "This very pair wasn't compared. In the check's HfO₂ on 4H-SiC, the insulator's conduction edge over the channel's valence edge is 0.23 eV above one group's measured value, and the barrier for holes is 0.57 eV above one group's measured value. This design may miss by another amount.", "quench_ps": 13.8, "partly_crystallised": false, "strongest_bragg_peak_of_the_cations": 0.391, "barriers_ev": {"electrons": 0.016, "holes": 2.1}, "r2scan_gap_at_one_k_point_ev": 2.129, "largest_force_left_ev_angstrom": 0.062, "structure_from_learned_potential": {"lattice_angstrom": [[9.228, 5.328, 0.0], [-9.228, 5.328, 0.0], [0.0, 0.0, 43.782]], "sites_fractional": [["Si", 0.0019, 0.5012, 0.6245], ["Si", 0.1666, 0.8375, 0.6273], ["Si", 0.9991, 0.0012, 0.6248], ["Si", 0.1669, 0.3339, 0.6262], ["Si", 0.3327, 0.666, 0.6264], ["Si", 0.3299, 0.1645, 0.6278], ["Si", 0.5036, 0.4995, 0.6287], ["Si", 0.666, 0.8346, 0.6267], ["Si", 0.5002, 0.9988, 0.6276], ["Si", 0.67, 0.3348, 0.6265], ["Si", 0.8359, 0.6681, 0.6257], ["Si", 0.8362, 0.1684, 0.6238], ["C", 0.1683, 0.67, 0.6122], ["C", 0.3352, 0.001, 0.6124], ["C", 0.1662, 0.1674, 0.6115], ["C", 0.3365, 0.5004, 0.6129], ["C", 0.4997, 0.8327, 0.6123], ["C", 0.5005, 0.3323, 0.6134], ["C", 0.667, 0.6678, 0.6128], ["C", 0.8317, 0.9991, 0.6113], ["C", 0.6668, 0.1668, 0.6123], ["C", 0.834, 0.5008, 0.6111], ["C", 0.0001, 0.8347, 0.6114], ["C", 0.0019, 0.3345, 0.6105], ["Si", 0.1673, 0.6678, 0.5688], ["Si", 0.3338, 0.0002, 0.5692], ["Si", 0.1668, 0.1668, 0.5686], ["Si", 0.3343, 0.5001, 0.5691], ["Si", 0.4997, 0.8331, 0.5688], ["Si", 0.4998, 0.333, 0.5694], ["Si", 0.6662, 0.6667, 0.569], ["Si", 0.8328, 0.9994, 0.5681], ["Si", 0.666, 0.1667, 0.5687], ["Si", 0.8332, 0.5, 0.5683], ["Si", 0.0002, 0.8335, 0.5684], ["Si", 0.0005, 0.3335, 0.5679], ["C", 0.1667, 0.5, 0.5542], ["C", 0.3333, 0.8333, 0.5542], ["C", 0.1667, 1.0, 0.5542], ["C", 0.3333, 0.3333, 0.5542], ["C", 0.5, 0.6667, 0.5542], ["C", 0.5, 0.1667, 0.5542], ["C", 0.6667, 0.5, 0.5542], ["C", 0.8333, 0.8333, 0.5542], ["C", 0.6667, 1.0, 0.5542], ["C", 0.8333, 0.3333, 0.5542], ["C", 0.0, 0.6667, 0.5542], ["C", 0.0, 0.1667, 0.5542], ["Si", 0.1667, 0.5, 0.5109], ["Si", 0.3333, 0.8333, 0.5109], ["Si", 0.1667, 1.0, 0.5109], ["Si", 0.3333, 0.3333, 0.5109], ["Si", 0.5, 0.6667, 0.5109], ["Si", 0.5, 0.1667, 0.5109], ["Si", 0.6667, 0.5, 0.5109], ["Si", 0.8333, 0.8333, 0.5109], ["Si", 0.6667, 1.0, 0.5109], ["Si", 0.8333, 0.3333, 0.5109], ["Si", 0.0, 0.6667, 0.5109], ["Si", 0.0, 0.1667, 0.5109], ["C", 0.1667, 0.6667, 0.4965], ["C", 0.3333, 0.0, 0.4965], ["C", 0.1667, 0.1667, 0.4965], ["C", 0.3333, 0.5, 0.4965], ["C", 0.5, 0.8333, 0.4965], ["C", 0.5, 0.3333, 0.4965], ["C", 0.6667, 0.6667, 0.4965], ["C", 0.8333, 0.0, 0.4965], ["C", 0.6667, 0.1667, 0.4965], ["C", 0.8333, 0.5, 0.4965], ["C", 0.0, 0.8333, 0.4965], ["C", 0.0, 0.3333, 0.4965], ["Si", 0.1667, 0.6667, 0.4534], ["Si", 0.3333, 0.0, 0.4534], ["Si", 0.1667, 0.1667, 0.4534], ["Si", 0.3333, 0.5, 0.4534], ["Si", 0.5, 0.8333, 0.4534], ["Si", 0.5, 0.3333, 0.4534], ["Si", 0.6667, 0.6667, 0.4534], ["Si", 0.8333, 0.0, 0.4534], ["Si", 0.6667, 0.1667, 0.4534], ["Si", 0.8333, 0.5, 0.4534], ["Si", 0.0, 0.8333, 0.4534], ["Si", 0.0, 0.3333, 0.4534], ["C", 1.0, 0.5, 0.4391], ["C", 0.1667, 0.8333, 0.4391], ["C", 0.0, 0.0, 0.4391], ["C", 0.1667, 0.3333, 0.4391], ["C", 0.3333, 0.6667, 0.4391], ["C", 0.3333, 0.1667, 0.4391], ["C", 0.5, 0.5, 0.4391], ["C", 0.6667, 0.8333, 0.4391], ["C", 0.5, 1.0, 0.4391], ["C", 0.6667, 0.3333, 0.4391], ["C", 0.8333, 0.6667, 0.4391], ["C", 0.8333, 0.1667, 0.4391], ["Si", 1.0, 0.5, 0.3959], ["Si", 0.1667, 0.8333, 0.3959], ["Si", 0.0, 0.0, 0.3959], ["Si", 0.1667, 0.3333, 0.3959], ["Si", 0.3333, 0.6667, 0.3959], ["Si", 0.3333, 0.1667, 0.3959], ["Si", 0.5, 0.5, 0.3959], ["Si", 0.6667, 0.8333, 0.3959], ["Si", 0.5, 1.0, 0.3959], ["Si", 0.6667, 0.3333, 0.3959], ["Si", 0.8333, 0.6667, 0.3959], ["Si", 0.8333, 0.1667, 0.3959], ["C", 0.1667, 0.6667, 0.3815], ["C", 0.3333, 0.0, 0.3815], ["C", 0.1667, 0.1667, 0.3815], ["C", 0.3333, 0.5, 0.3815], ["C", 0.5, 0.8333, 0.3815], ["C", 0.5, 0.3333, 0.3815], ["C", 0.6667, 0.6667, 0.3815], ["C", 0.8333, 0.0, 0.3815], ["C", 0.6667, 0.1667, 0.3815], ["C", 0.8333, 0.5, 0.3815], ["C", 0.0, 0.8333, 0.3815], ["C", 0.0, 0.3333, 0.3815], ["H", 0.1667, 0.6667, 0.357], ["H", 0.3333, 0.0, 0.357], ["H", 0.1667, 0.1667, 0.357], ["H", 0.3333, 0.5, 0.357], ["H", 0.5, 0.8333, 0.357], ["H", 0.5, 0.3333, 0.357], ["H", 0.6667, 0.6667, 0.357], ["H", 0.8333, 0.0, 0.357], ["H", 0.6667, 0.1667, 0.357], ["H", 0.8333, 0.5, 0.357], ["H", 0.0, 0.8333, 0.357], ["H", 0.0, 0.3333, 0.357], ["Si", 0.997, 0.5025, 0.0011], ["Si", 0.1737, 0.8436, 0.9973], ["Si", 0.0019, 0.0058, 0.9986], ["Si", 0.165, 0.3383, 0.9984], ["Si", 0.3291, 0.6682, 0.9988], ["Si", 0.3335, 0.176, 0.0003], ["Si", 0.4995, 0.504, 0.0013], ["Si", 0.6675, 0.8344, 0.0002], ["Si", 0.5038, 0.0036, 0.0012], ["Si", 0.6644, 0.3338, 0.0012], ["Si", 0.8304, 0.667, 0.9983], ["Si", 0.8317, 0.168, 0.0014], ["C", 0.1656, 0.6723, 0.0133], ["C", 0.3356, 0.0069, 0.0139], ["C", 0.1652, 0.1724, 0.0141], ["C", 0.3301, 0.5028, 0.0137], ["C", 0.4982, 0.8321, 0.0141], ["C", 0.5, 0.3373, 0.0151], ["C", 0.668, 0.6689, 0.0146], ["C", 0.8341, 0.0011, 0.0144], ["C", 0.6671, 0.1694, 0.0155], ["C", 0.8316, 0.5028, 0.0144], ["C", 0.0013, 0.8362, 0.0115], ["C", 0.0006, 0.3372, 0.0143], ["Si", 0.1668, 0.6683, 0.057], ["Si", 0.3333, 0.001, 0.0572], ["Si", 0.1661, 0.1679, 0.0572], ["Si", 0.3322, 0.5003, 0.0572], ["Si", 0.4994, 0.8324, 0.0573], ["Si", 0.4998, 0.3337, 0.0578], ["Si", 0.6674, 0.6671, 0.0575], ["Si", 0.8337, 0.9999, 0.0574], ["Si", 0.6666, 0.167, 0.058], ["Si", 0.833, 0.5008, 0.0575], ["Si", 0.0004, 0.8338, 0.0563], ["Si", 0.0007, 0.334, 0.0575], ["C", 0.1667, 0.5, 0.0718], ["C", 0.3333, 0.8333, 0.0718], ["C", 0.1667, 1.0, 0.0718], ["C", 0.3333, 0.3333, 0.0718], ["C", 0.5, 0.6667, 0.0718], ["C", 0.5, 0.1667, 0.0718], ["C", 0.6667, 0.5, 0.0718], ["C", 0.8333, 0.8333, 0.0718], ["C", 0.6667, 1.0, 0.0718], ["C", 0.8333, 0.3333, 0.0718], ["C", 0.0, 0.6667, 0.0718], ["C", 0.0, 0.1667, 0.0718], ["Si", 0.1667, 0.5, 0.115], ["Si", 0.3333, 0.8333, 0.115], ["Si", 0.1667, 1.0, 0.115], ["Si", 0.3333, 0.3333, 0.115], ["Si", 0.5, 0.6667, 0.115], ["Si", 0.5, 0.1667, 0.115], ["Si", 0.6667, 0.5, 0.115], ["Si", 0.8333, 0.8333, 0.115], ["Si", 0.6667, 1.0, 0.115], ["Si", 0.8333, 0.3333, 0.115], ["Si", 0.0, 0.6667, 0.115], ["Si", 0.0, 0.1667, 0.115], ["C", 0.1667, 0.6667, 0.1294], ["C", 0.3333, 0.0, 0.1294], ["C", 0.1667, 0.1667, 0.1294], ["C", 0.3333, 0.5, 0.1294], ["C", 0.5, 0.8333, 0.1294], ["C", 0.5, 0.3333, 0.1294], ["C", 0.6667, 0.6667, 0.1294], ["C", 0.8333, 0.0, 0.1294], ["C", 0.6667, 0.1667, 0.1294], ["C", 0.8333, 0.5, 0.1294], ["C", 0.0, 0.8333, 0.1294], ["C", 0.0, 0.3333, 0.1294], ["Si", 0.1667, 0.6667, 0.1725], ["Si", 0.3333, 0.0, 0.1725], ["Si", 0.1667, 0.1667, 0.1725], ["Si", 0.3333, 0.5, 0.1725], ["Si", 0.5, 0.8333, 0.1725], ["Si", 0.5, 0.3333, 0.1725], ["Si", 0.6667, 0.6667, 0.1725], ["Si", 0.8333, 0.0, 0.1725], ["Si", 0.6667, 0.1667, 0.1725], ["Si", 0.8333, 0.5, 0.1725], ["Si", 0.0, 0.8333, 0.1725], ["Si", 0.0, 0.3333, 0.1725], ["C", 1.0, 0.5, 0.1868], ["C", 0.1667, 0.8333, 0.1868], ["C", 0.0, 0.0, 0.1868], ["C", 0.1667, 0.3333, 0.1868], ["C", 0.3333, 0.6667, 0.1868], ["C", 0.3333, 0.1667, 0.1868], ["C", 0.5, 0.5, 0.1868], ["C", 0.6667, 0.8333, 0.1868], ["C", 0.5, 1.0, 0.1868], ["C", 0.6667, 0.3333, 0.1868], ["C", 0.8333, 0.6667, 0.1868], ["C", 0.8333, 0.1667, 0.1868], ["Si", 1.0, 0.5, 0.23], ["Si", 0.1667, 0.8333, 0.23], ["Si", 0.0, 0.0, 0.23], ["Si", 0.1667, 0.3333, 0.23], ["Si", 0.3333, 0.6667, 0.23], ["Si", 0.3333, 0.1667, 0.23], ["Si", 0.5, 0.5, 0.23], ["Si", 0.6667, 0.8333, 0.23], ["Si", 0.5, 1.0, 0.23], ["Si", 0.6667, 0.3333, 0.23], ["Si", 0.8333, 0.6667, 0.23], ["Si", 0.8333, 0.1667, 0.23], ["C", 0.1667, 0.6667, 0.2444], ["C", 0.3333, 0.0, 0.2444], ["C", 0.1667, 0.1667, 0.2444], ["C", 0.3333, 0.5, 0.2444], ["C", 0.5, 0.8333, 0.2444], ["C", 0.5, 0.3333, 0.2444], ["C", 0.6667, 0.6667, 0.2444], ["C", 0.8333, 0.0, 0.2444], ["C", 0.6667, 0.1667, 0.2444], ["C", 0.8333, 0.5, 0.2444], ["C", 0.0, 0.8333, 0.2444], ["C", 0.0, 0.3333, 0.2444], ["H", 0.1667, 0.6667, 0.2689], ["H", 0.3333, 0.0, 0.2689], ["H", 0.1667, 0.1667, 0.2689], ["H", 0.3333, 0.5, 0.2689], ["H", 0.5, 0.8333, 0.2689], ["H", 0.5, 0.3333, 0.2689], ["H", 0.6667, 0.6667, 0.2689], ["H", 0.8333, 0.0, 0.2689], ["H", 0.6667, 0.1667, 0.2689], ["H", 0.8333, 0.5, 0.2689], ["H", 0.0, 0.8333, 0.2689], ["H", 0.0, 0.3333, 0.2689], ["O", 0.833, 0.1769, 0.7167], ["O", 0.2346, 0.7082, 0.9023], ["O", 0.6678, 0.85, 0.6653], ["Hf", 0.288, 0.6792, 0.8051], ["Sn", 0.8043, 0.4811, 0.9375], ["O", 0.2349, 0.3399, 0.7269], ["O", 0.5293, 0.0856, 0.7617], ["O", 0.8168, 0.749, 0.8897], ["O", 0.3064, 0.6653, 0.9607], ["O", 0.1918, 0.6849, 0.8465], ["O", 0.8195, 0.9829, 0.9076], ["O", 0.1038, 0.1337, 0.9073], ["O", 0.3258, 0.1947, 0.9634], ["Hf", 0.6589, 0.5577, 0.867], ["O", 0.9612, 0.3297, 0.8424], ["O", 0.1633, 0.3496, 0.9588], ["O", 0.3053, 0.122, 0.7266], ["O", 0.1255, 0.4996, 0.7867], ["Hf", 0.9582, 0.4775, 0.7566], ["Hf", 0.2943, 0.9555, 0.7512], ["O", 0.7996, 0.443, 0.719], ["Sn", 0.476, 0.8289, 0.693], ["O", 0.5702, 0.6694, 0.8507], ["O", 0.8453, 0.1702, 0.6616], ["O", 0.1058, 0.8443, 0.7254], ["Hf", 0.6821, 0.7739, 0.9208], ["O", 0.6902, 0.3522, 0.9002], ["O", 0.5121, 0.3649, 0.8542], ["Hf", 0.0522, 0.7228, 0.8705], ["O", 0.9629, 0.3235, 0.9084], ["O", 0.9686, 0.9844, 0.7203], ["Hf", 0.4974, 0.0502, 0.8112], ["Hf", 0.3675, 0.3978, 0.93], ["Hf", 0.2127, 0.0427, 0.9288], ["O", 0.9699, 0.5673, 0.9077], ["O", 0.3716, 0.2418, 0.9075], ["O", 0.3519, 0.0538, 0.8435], ["O", 0.0588, 0.4651, 0.718], ["O", 0.3626, 0.8593, 0.7241], ["O", 0.4739, 0.7013, 0.7868], ["O", 0.5117, 0.7963, 0.9068], ["O", 0.1957, 0.2442, 0.7908], ["O", 0.8175, 0.6531, 0.96], ["O", 0.3336, 0.6631, 0.6644], ["Hf", 0.5754, 0.67, 0.7495], ["O", 0.5652, 0.55, 0.9085], ["O", 0.8341, 0.6611, 0.6632], ["O", 0.1576, 0.8535, 0.6639], ["Hf", 0.149, 0.9984, 0.6917], ["O", 0.6612, 0.3305, 0.964], ["Hf", 0.4803, 0.1904, 0.8765], ["Sn", 0.83, 0.3515, 0.8685], ["O", 0.5238, 0.4996, 0.6662], ["O", 0.3127, 0.8707, 0.7928], ["O", 0.6399, 0.1861, 0.8492], ["O", 0.5134, 0.9954, 0.9646], ["O", 0.6654, 0.0097, 0.7984], ["O", 0.8313, 0.288, 0.7737], ["O", 0.1113, 0.1585, 0.8449], ["O", 0.9865, 0.4988, 0.9632], ["O", 0.0175, 0.0229, 0.9611], ["Hf", 0.9339, 0.8108, 0.7532], ["O", 0.3765, 0.1495, 0.7892], ["O", 0.2813, 0.4935, 0.9038], ["O", 0.745, 0.6855, 0.7233], ["O", 0.3059, 0.1508, 0.6644], ["O", 0.9377, 0.6397, 0.77], ["O", 0.0484, 0.8754, 0.8426], ["Hf", 0.9553, 0.1526, 0.9322], ["O", 0.4917, 0.5056, 0.9646], ["O", 0.6574, 0.9071, 0.7251], ["O", 0.8212, 0.9451, 0.8431], ["Hf", 0.3695, 0.6735, 0.8704], ["O", 0.6729, 0.8269, 0.9632], ["Sn", 0.8658, 0.3442, 0.6887], ["Hf", 0.3899, 0.8617, 0.9331], ["O", 0.7535, 0.7976, 0.7793], ["O", 0.4672, 0.84, 0.8375], ["Hf", 0.7104, 0.0937, 0.7562], ["Hf", 0.2338, 0.4746, 0.6987], ["Sn", 0.6518, 0.8305, 0.8177], ["O", 0.205, 0.8705, 0.9595], ["O", 0.0073, 0.4973, 0.6615], ["Hf", 0.9652, 0.9703, 0.8733], ["O", 0.9893, 0.0019, 0.6628], ["O", 0.4294, 0.6402, 0.7164], ["O", 0.5063, 0.9918, 0.6649], ["O", 0.3846, 0.0169, 0.9094], ["Hf", 0.1232, 0.3355, 0.8217], ["Hf", 0.1905, 0.0611, 0.8167], ["Hf", 0.6956, 0.5281, 0.6922], ["O", 0.6912, 0.3483, 0.6646], ["Hf", 0.1242, 0.5167, 0.9268], ["O", 0.1023, 0.9505, 0.7786], ["Hf", 0.8334, 0.0082, 0.6936], ["Sn", 0.3329, 0.2782, 0.7563], ["O", 0.8359, 0.1669, 0.9648], ["O", 0.2899, 0.517, 0.8361], ["O", 0.8502, 0.5485, 0.8545], ["O", 0.1661, 0.3411, 0.6633], ["O", 0.0901, 0.8858, 0.8995], ["O", 0.5163, 0.4641, 0.7541]]}, "structure_after_r2scan": {"lattice_angstrom": [[9.228, 5.328, 0.0], [-9.228, 5.328, 0.0], [0.0, 0.0, 43.782]], "sites_fractional": [["Si", 0.0015, 0.4986, 0.6247], ["Si", 0.1671, 0.8345, 0.6268], ["Si", 0.0001, 0.999, 0.6246], ["Si", 0.1672, 0.3316, 0.6258], ["Si", 0.3331, 0.6626, 0.6264], ["Si", 0.3301, 0.1616, 0.6277], ["Si", 0.5043, 0.4965, 0.6282], ["Si", 0.6665, 0.8318, 0.6263], ["Si", 0.5002, 0.9952, 0.6278], ["Si", 0.6704, 0.3315, 0.6263], ["Si", 0.8361, 0.6654, 0.6253], ["Si", 0.8364, 0.1656, 0.6238], ["C", 0.1686, 0.6671, 0.6124], ["C", 0.3359, 0.9988, 0.6125], ["C", 0.1667, 0.1654, 0.6115], ["C", 0.3368, 0.4979, 0.6127], ["C", 0.4998, 0.8299, 0.6123], ["C", 0.5006, 0.3294, 0.6134], ["C", 0.6675, 0.6655, 0.6126], ["C", 0.8325, 0.997, 0.6113], ["C", 0.6668, 0.1636, 0.6124], ["C", 0.8342, 0.4986, 0.611], ["C", 0.0005, 0.8324, 0.6113], ["C", 0.0018, 0.3323, 0.6105], ["Si", 0.1673, 0.6672, 0.5688], ["Si", 0.3341, 0.9999, 0.5692], ["Si", 0.1668, 0.1665, 0.5685], ["Si", 0.3345, 0.4996, 0.569], ["Si", 0.4996, 0.8326, 0.5688], ["Si", 0.4998, 0.3324, 0.5693], ["Si", 0.6663, 0.6663, 0.5689], ["Si", 0.8329, 0.9991, 0.5681], ["Si", 0.6659, 0.1661, 0.5688], ["Si", 0.8332, 0.4997, 0.5683], ["Si", 0.0002, 0.8331, 0.5684], ["Si", 0.0004, 0.3331, 0.568], ["C", 0.1667, 0.5, 0.5542], ["C", 0.3333, 0.8333, 0.5542], ["C", 0.1667, 1.0, 0.5542], ["C", 0.3333, 0.3333, 0.5542], ["C", 0.5, 0.6667, 0.5542], ["C", 0.5, 0.1667, 0.5542], ["C", 0.6667, 0.5, 0.5542], ["C", 0.8333, 0.8333, 0.5542], ["C", 0.6667, 1.0, 0.5542], ["C", 0.8333, 0.3333, 0.5542], ["C", 0.0, 0.6667, 0.5542], ["C", 0.0, 0.1667, 0.5542], ["Si", 0.1667, 0.5, 0.5109], ["Si", 0.3333, 0.8333, 0.5109], ["Si", 0.1667, 1.0, 0.5109], ["Si", 0.3333, 0.3333, 0.5109], ["Si", 0.5, 0.6667, 0.5109], ["Si", 0.5, 0.1667, 0.5109], ["Si", 0.6667, 0.5, 0.5109], ["Si", 0.8333, 0.8333, 0.5109], ["Si", 0.6667, 1.0, 0.5109], ["Si", 0.8333, 0.3333, 0.5109], ["Si", 0.0, 0.6667, 0.5109], ["Si", 0.0, 0.1667, 0.5109], ["C", 0.1667, 0.6667, 0.4965], ["C", 0.3333, 0.0, 0.4965], ["C", 0.1667, 0.1667, 0.4965], ["C", 0.3333, 0.5, 0.4965], ["C", 0.5, 0.8333, 0.4965], ["C", 0.5, 0.3333, 0.4965], ["C", 0.6667, 0.6667, 0.4965], ["C", 0.8333, 0.0, 0.4965], ["C", 0.6667, 0.1667, 0.4965], ["C", 0.8333, 0.5, 0.4965], ["C", 0.0, 0.8333, 0.4965], ["C", 0.0, 0.3333, 0.4965], ["Si", 0.1667, 0.6667, 0.4534], ["Si", 0.3333, 0.0, 0.4534], ["Si", 0.1667, 0.1667, 0.4534], ["Si", 0.3333, 0.5, 0.4534], ["Si", 0.5, 0.8333, 0.4534], ["Si", 0.5, 0.3333, 0.4534], ["Si", 0.6667, 0.6667, 0.4534], ["Si", 0.8333, 0.0, 0.4534], ["Si", 0.6667, 0.1667, 0.4534], ["Si", 0.8333, 0.5, 0.4534], ["Si", 0.0, 0.8333, 0.4534], ["Si", 0.0, 0.3333, 0.4534], ["C", 1.0, 0.5, 0.4391], ["C", 0.1667, 0.8333, 0.4391], ["C", 0.0, 0.0, 0.4391], ["C", 0.1667, 0.3333, 0.4391], ["C", 0.3333, 0.6667, 0.4391], ["C", 0.3333, 0.1667, 0.4391], ["C", 0.5, 0.5, 0.4391], ["C", 0.6667, 0.8333, 0.4391], ["C", 0.5, 1.0, 0.4391], ["C", 0.6667, 0.3333, 0.4391], ["C", 0.8333, 0.6667, 0.4391], ["C", 0.8333, 0.1667, 0.4391], ["Si", 1.0, 0.5, 0.3959], ["Si", 0.1667, 0.8333, 0.3959], ["Si", 0.0, 0.0, 0.3959], ["Si", 0.1667, 0.3333, 0.3959], ["Si", 0.3333, 0.6667, 0.3959], ["Si", 0.3333, 0.1667, 0.3959], ["Si", 0.5, 0.5, 0.3959], ["Si", 0.6667, 0.8333, 0.3959], ["Si", 0.5, 1.0, 0.3959], ["Si", 0.6667, 0.3333, 0.3959], ["Si", 0.8333, 0.6667, 0.3959], ["Si", 0.8333, 0.1667, 0.3959], ["C", 0.1667, 0.6667, 0.3815], ["C", 0.3333, 0.0, 0.3815], ["C", 0.1667, 0.1667, 0.3815], ["C", 0.3333, 0.5, 0.3815], ["C", 0.5, 0.8333, 0.3815], ["C", 0.5, 0.3333, 0.3815], ["C", 0.6667, 0.6667, 0.3815], ["C", 0.8333, 0.0, 0.3815], ["C", 0.6667, 0.1667, 0.3815], ["C", 0.8333, 0.5, 0.3815], ["C", 0.0, 0.8333, 0.3815], ["C", 0.0, 0.3333, 0.3815], ["H", 0.1667, 0.6667, 0.357], ["H", 0.3333, 0.0, 0.357], ["H", 0.1667, 0.1667, 0.357], ["H", 0.3333, 0.5, 0.357], ["H", 0.5, 0.8333, 0.357], ["H", 0.5, 0.3333, 0.357], ["H", 0.6667, 0.6667, 0.357], ["H", 0.8333, 0.0, 0.357], ["H", 0.6667, 0.1667, 0.357], ["H", 0.8333, 0.5, 0.357], ["H", 0.0, 0.8333, 0.357], ["H", 0.0, 0.3333, 0.357], ["Si", 0.9964, 0.4998, 0.0012], ["Si", 0.1723, 0.8407, 0.9975], ["Si", 0.9998, 0.0026, 0.9993], ["Si", 0.164, 0.3355, 0.9986], ["Si", 0.3286, 0.666, 0.9994], ["Si", 0.332, 0.1732, 0.0002], ["Si", 0.4983, 0.5021, 0.0007], ["Si", 0.6658, 0.8333, 0.0001], ["Si", 0.5023, 0.002, 0.0009], ["Si", 0.6635, 0.3326, 0.0008], ["Si", 0.8289, 0.6659, 0.998], ["Si", 0.8311, 0.1662, 0.0007], ["C", 0.1646, 0.6697, 0.0133], ["C", 0.3347, 0.0053, 0.0138], ["C", 0.1644, 0.17, 0.0142], ["C", 0.3298, 0.5007, 0.0137], ["C", 0.4972, 0.8312, 0.0141], ["C", 0.499, 0.3358, 0.0147], ["C", 0.6665, 0.6673, 0.0142], ["C", 0.8324, 0.9997, 0.0144], ["C", 0.6665, 0.1683, 0.0149], ["C", 0.8309, 0.5017, 0.014], ["C", 0.9998, 0.8334, 0.0116], ["C", 0.9994, 0.3349, 0.0142], ["Si", 0.1665, 0.6677, 0.057], ["Si", 0.3333, 0.001, 0.0571], ["Si", 0.166, 0.1676, 0.0573], ["Si", 0.3322, 0.4998, 0.0572], ["Si", 0.4993, 0.8323, 0.0573], ["Si", 0.4997, 0.3334, 0.0576], ["Si", 0.6671, 0.6668, 0.0574], ["Si", 0.8332, 0.9996, 0.0574], ["Si", 0.6665, 0.1668, 0.0577], ["Si", 0.8328, 0.5007, 0.0574], ["Si", 0.9998, 0.8329, 0.0564], ["Si", 0.0004, 0.3334, 0.0575], ["C", 0.1667, 0.5, 0.0718], ["C", 0.3333, 0.8333, 0.0718], ["C", 0.1667, 1.0, 0.0718], ["C", 0.3333, 0.3333, 0.0718], ["C", 0.5, 0.6667, 0.0718], ["C", 0.5, 0.1667, 0.0718], ["C", 0.6667, 0.5, 0.0718], ["C", 0.8333, 0.8333, 0.0718], ["C", 0.6667, 1.0, 0.0718], ["C", 0.8333, 0.3333, 0.0718], ["C", 0.0, 0.6667, 0.0718], ["C", 0.0, 0.1667, 0.0718], ["Si", 0.1667, 0.5, 0.115], ["Si", 0.3333, 0.8333, 0.115], ["Si", 0.1667, 1.0, 0.115], ["Si", 0.3333, 0.3333, 0.115], ["Si", 0.5, 0.6667, 0.115], ["Si", 0.5, 0.1667, 0.115], ["Si", 0.6667, 0.5, 0.115], ["Si", 0.8333, 0.8333, 0.115], ["Si", 0.6667, 1.0, 0.115], ["Si", 0.8333, 0.3333, 0.115], ["Si", 0.0, 0.6667, 0.115], ["Si", 0.0, 0.1667, 0.115], ["C", 0.1667, 0.6667, 0.1294], ["C", 0.3333, 0.0, 0.1294], ["C", 0.1667, 0.1667, 0.1294], ["C", 0.3333, 0.5, 0.1294], ["C", 0.5, 0.8333, 0.1294], ["C", 0.5, 0.3333, 0.1294], ["C", 0.6667, 0.6667, 0.1294], ["C", 0.8333, 0.0, 0.1294], ["C", 0.6667, 0.1667, 0.1294], ["C", 0.8333, 0.5, 0.1294], ["C", 0.0, 0.8333, 0.1294], ["C", 0.0, 0.3333, 0.1294], ["Si", 0.1667, 0.6667, 0.1725], ["Si", 0.3333, 0.0, 0.1725], ["Si", 0.1667, 0.1667, 0.1725], ["Si", 0.3333, 0.5, 0.1725], ["Si", 0.5, 0.8333, 0.1725], ["Si", 0.5, 0.3333, 0.1725], ["Si", 0.6667, 0.6667, 0.1725], ["Si", 0.8333, 0.0, 0.1725], ["Si", 0.6667, 0.1667, 0.1725], ["Si", 0.8333, 0.5, 0.1725], ["Si", 0.0, 0.8333, 0.1725], ["Si", 0.0, 0.3333, 0.1725], ["C", 1.0, 0.5, 0.1868], ["C", 0.1667, 0.8333, 0.1868], ["C", 0.0, 0.0, 0.1868], ["C", 0.1667, 0.3333, 0.1868], ["C", 0.3333, 0.6667, 0.1868], ["C", 0.3333, 0.1667, 0.1868], ["C", 0.5, 0.5, 0.1868], ["C", 0.6667, 0.8333, 0.1868], ["C", 0.5, 1.0, 0.1868], ["C", 0.6667, 0.3333, 0.1868], ["C", 0.8333, 0.6667, 0.1868], ["C", 0.8333, 0.1667, 0.1868], ["Si", 1.0, 0.5, 0.23], ["Si", 0.1667, 0.8333, 0.23], ["Si", 0.0, 0.0, 0.23], ["Si", 0.1667, 0.3333, 0.23], ["Si", 0.3333, 0.6667, 0.23], ["Si", 0.3333, 0.1667, 0.23], ["Si", 0.5, 0.5, 0.23], ["Si", 0.6667, 0.8333, 0.23], ["Si", 0.5, 1.0, 0.23], ["Si", 0.6667, 0.3333, 0.23], ["Si", 0.8333, 0.6667, 0.23], ["Si", 0.8333, 0.1667, 0.23], ["C", 0.1667, 0.6667, 0.2444], ["C", 0.3333, 0.0, 0.2444], ["C", 0.1667, 0.1667, 0.2444], ["C", 0.3333, 0.5, 0.2444], ["C", 0.5, 0.8333, 0.2444], ["C", 0.5, 0.3333, 0.2444], ["C", 0.6667, 0.6667, 0.2444], ["C", 0.8333, 0.0, 0.2444], ["C", 0.6667, 0.1667, 0.2444], ["C", 0.8333, 0.5, 0.2444], ["C", 0.0, 0.8333, 0.2444], ["C", 0.0, 0.3333, 0.2444], ["H", 0.1667, 0.6667, 0.2689], ["H", 0.3333, 0.0, 0.2689], ["H", 0.1667, 0.1667, 0.2689], ["H", 0.3333, 0.5, 0.2689], ["H", 0.5, 0.8333, 0.2689], ["H", 0.5, 0.3333, 0.2689], ["H", 0.6667, 0.6667, 0.2689], ["H", 0.8333, 0.0, 0.2689], ["H", 0.6667, 0.1667, 0.2689], ["H", 0.8333, 0.5, 0.2689], ["H", 0.0, 0.8333, 0.2689], ["H", 0.0, 0.3333, 0.2689], ["O", 0.8388, 0.1689, 0.7168], ["O", 0.2463, 0.6975, 0.903], ["O", 0.6695, 0.8445, 0.665], ["Hf", 0.2915, 0.6617, 0.8059], ["Sn", 0.8092, 0.4776, 0.9373], ["O", 0.2463, 0.3266, 0.7258], ["O", 0.5319, 0.0666, 0.7617], ["O", 0.8253, 0.7292, 0.8901], ["O", 0.3087, 0.6607, 0.961], ["O", 0.1979, 0.6691, 0.8474], ["O", 0.828, 0.9618, 0.909], ["O", 0.1145, 0.1272, 0.9088], ["O", 0.3245, 0.1909, 0.9629], ["Hf", 0.6675, 0.5384, 0.867], ["O", 0.9644, 0.308, 0.8412], ["O", 0.1618, 0.3434, 0.959], ["O", 0.3109, 0.1069, 0.7269], ["O", 0.1309, 0.4839, 0.7867], ["Hf", 0.9621, 0.4623, 0.7566], ["Hf", 0.2954, 0.9378, 0.7511], ["O", 0.8056, 0.434, 0.7186], ["Sn", 0.481, 0.8205, 0.6925], ["O", 0.5792, 0.6493, 0.8498], ["O", 0.8462, 0.1651, 0.6617], ["O", 0.108, 0.8324, 0.7249], ["Hf", 0.6939, 0.75, 0.9235], ["O", 0.7014, 0.3441, 0.9], ["O", 0.5216, 0.3472, 0.8534], ["Hf", 0.0587, 0.7084, 0.871], ["O", 0.9672, 0.3138, 0.9072], ["O", 0.9688, 0.9713, 0.7202], ["Hf", 0.5017, 0.0323, 0.8111], ["Hf", 0.3689, 0.3785, 0.9301], ["Hf", 0.2253, 0.0288, 0.9287], ["O", 0.9809, 0.5655, 0.9093], ["O", 0.3823, 0.2275, 0.9071], ["O", 0.3598, 0.0393, 0.8435], ["O", 0.0665, 0.4524, 0.718], ["O", 0.3616, 0.8409, 0.7236], ["O", 0.4779, 0.6867, 0.7872], ["O", 0.5245, 0.7765, 0.907], ["O", 0.1944, 0.2232, 0.7902], ["O", 0.8118, 0.6515, 0.9588], ["O", 0.3368, 0.6561, 0.6645], ["Hf", 0.5781, 0.6546, 0.7501], ["O", 0.572, 0.5299, 0.9084], ["O", 0.8337, 0.6575, 0.6629], ["O", 0.1586, 0.8478, 0.6636], ["Hf", 0.1515, 0.9907, 0.6914], ["O", 0.6612, 0.3318, 0.9634], ["Hf", 0.4902, 0.175, 0.8765], ["Sn", 0.8402, 0.3327, 0.8691], ["O", 0.5255, 0.4947, 0.6659], ["O", 0.3182, 0.8535, 0.7929], ["O", 0.649, 0.1666, 0.8506], ["O", 0.5118, 0.9929, 0.9643], ["O", 0.6717, 0.9949, 0.7987], ["O", 0.8296, 0.2751, 0.7736], ["O", 0.1192, 0.1422, 0.8455], ["O", 0.9864, 0.493, 0.9632], ["O", 0.0107, 0.0143, 0.962], ["Hf", 0.9367, 0.7955, 0.7527], ["O", 0.3797, 0.1329, 0.7891], ["O", 0.2855, 0.4788, 0.9044], ["O", 0.7464, 0.6694, 0.7239], ["O", 0.3055, 0.1463, 0.6643], ["O", 0.9419, 0.6249, 0.7694], ["O", 0.0521, 0.8582, 0.8427], ["Hf", 0.9577, 0.1385, 0.9329], ["O", 0.4904, 0.5034, 0.9637], ["O", 0.6607, 0.8982, 0.7246], ["O", 0.8277, 0.9305, 0.8439], ["Hf", 0.3771, 0.6558, 0.8712], ["O", 0.667, 0.8242, 0.963], ["Sn", 0.8727, 0.3379, 0.6888], ["Hf", 0.4101, 0.8484, 0.9327], ["O", 0.7584, 0.7855, 0.7793], ["O", 0.4739, 0.8215, 0.8379], ["Hf", 0.7145, 0.0792, 0.7562], ["Hf", 0.2428, 0.465, 0.6987], ["Sn", 0.6586, 0.8155, 0.8182], ["O", 0.2017, 0.8643, 0.96], ["O", 0.0054, 0.494, 0.6617], ["Hf", 0.9728, 0.9573, 0.8743], ["O", 0.9923, 0.9981, 0.6626], ["O", 0.4381, 0.6305, 0.7161], ["O", 0.5055, 0.9838, 0.6652], ["O", 0.3922, 0.9982, 0.909], ["Hf", 0.1311, 0.3183, 0.8221], ["Hf", 0.1946, 0.0425, 0.8169], ["Hf", 0.6975, 0.5181, 0.691], ["O", 0.6926, 0.3426, 0.6644], ["Hf", 0.1308, 0.5079, 0.928], ["O", 0.1054, 0.9303, 0.7791], ["Hf", 0.8371, 0.0005, 0.6933], ["Sn", 0.3376, 0.2624, 0.7565], ["O", 0.8379, 0.164, 0.964], ["O", 0.2952, 0.5004, 0.8367], ["O", 0.8619, 0.5299, 0.8547], ["O", 0.1661, 0.3372, 0.663], ["O", 0.0992, 0.8786, 0.899], ["O", 0.5174, 0.4502, 0.7563]]}, "definitions": "The barrier for holes is the channel's valence edge less the insulator's, and that for electrons is the insulator's conduction edge less the channel's. By our own rule, the glass's valence edge passes over one filled level for every 20 anions, which in oxides usually puts it 0.2 to 0.7 eV under the highest, and with nitrogen can put it further. Its conduction edge passes over up to as many empty levels that are spread over fewer than ten atoms.", "run_times": ["r²SCAN and HSE06 on the channel's crystal (8 atoms): 8 s on 16 vCPUs (Intel Xeon).", "melt, quench and vibrations of the glass with PET-MAD, 6 runs (105 atoms): 1,996 to 2,386 s each on 4 vCPUs (AMD EPYC).", "r²SCAN relaxation of the glass in the DFT code, 6 runs (105 atoms): 234 to 1,373 s each on 16 vCPUs (Intel Xeon).", "levels of the glass in the DFT code, once with HSE06 and twice with dielectric-dependent PBE0, 6 runs (105 atoms): 673 to 1,485 s each on 16 vCPUs (Intel Xeon).", "melt and quench of the insulator on the channel with PET-MAD, 10 runs (270 atoms): 1,132 to 1,553 s each on 16 vCPUs (AMD EPYC, Intel Xeon).", "r²SCAN relaxation of the stack in the DFT code, 10 runs (366 atoms): 255 to 755 s each on 16 vCPUs (Intel Xeon)."]}